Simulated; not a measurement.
{"formula": "La5PtTe4", "space_group": "I4/mmm", "property": "optical response and colour of a metal", "method": {"name": "r²SCAN+rVV10", "program": "dft", "known_error": "In our tests on 21 metals, its reflectance near 633 nm missed the measured one by 4 percentage points in the median, but by 19 to 28 in copper, TiN and AuAl₂, and in an earlier test by 38 in VN."}, "notes": ["The spectrum is that of independent particles, without local fields or spin–orbit coupling. The free electrons' damping isn't calculated, but taken as 0.1 eV. The transitions between bands are smeared by 0.1 eV, and their lifetimes, which would smooth peaks and dips, are left out.", "A reflectance is a flat surface's at normal incidence, and the colour is that of its mirror reflection in daylight. They and ε are means over polarisations. The film is free-standing and has that mean ε, and the sunlight is AM1.5G. The sphere is far smaller than the wavelength, and a value for a range is a mean over photon energy. The dip is the lowest clear local minimum from 390 to 750 nm, and its place is only rough.", "r²SCAN+rVV10 misplaces the f levels of La, so the transitions from or to them are unreliable.", "The lowest plasmon is taken as the first energy at which ε₁ rises through zero with an ε₂ under 2, or under 5 if that zero is sharp. The strongest peak of energy loss can lie far higher. Over 8 eV ε₁ often grazes zero, so the plasmon can be many eV wide, and another zero could have counted. Its energy hasn't been tested against measurement."], "structure": {"cell": {"a": 4.532, "c": 31.751}, "sites": [["La", "2a", 0, 0, 0], ["La", "4e", 0, 0, 0.2049], ["La", "4e", 0, 0, 0.4121], ["Pt", "2b", 0, 0, 0.5], ["Te", "4e", 0, 0, 0.102], ["Te", "4e", 0, 0, 0.3072]], "relaxed_in": "r²SCAN+rVV10", "starting_structure": "a calculated one from the Alexandria database"}, "values": {"unscreened_plasma_energy_of_free_electrons_eV": 2.5, "least_unscreened_plasma_energy_over_polarisations_eV": 1.62, "polarisation_of_plasmon_and_onset": "across c", "lowest_plasmon_eV": 11.82, "interband_onset_eV": null, "reflectance_percent": {"450 nm": 25, "550 nm": 19, "633 nm": 20, "650 nm": 20}, "permittivity_at_633_nm": {"ε1": 2.9, "ε2": 3.8}, "dip_in_reflectance": {"wavelength_nm": 530, "reflectance_percent": 18}, "interband_ε2": {"0.5 eV": 67, "0.75 eV": 22, "1 eV": 9.9, "1.25 eV": 7.8, "1.5 eV": 4.8, "2 eV": 3.8, "3 eV": 5.3, "5 eV": 8.7}, "colour_CIELAB": {"L*": 51, "a*": 6, "b*": -9, "C*": 11}, "sunlight_absorbed_by_an_opaque_piece_percent": 61, "daylight_through_a_10_nm_film_percent": 69, "width_of_hyperbolic_range_eV": 0.0, "absorption_of_a_small_sphere_in_water_um2_per_um3": {"400 to 700 nm": 11, "700 to 1350 nm": 18}, "mean_interband_ε2_from_800_to_2500_nm": 18}, "ground_state": {"method": "r²SCAN+rVV10", "program": "dft", "energy_above_hull_meV_per_atom": 45, "magnetic_order": "none"}, "notes_on_the_results": {"notes": ["The free electrons' plasma energy is 2.50 eV (2.8 across c and 1.6 along c). The plasmon is given for light polarised across c, where the crystal conducts best. That polarisation's ε₁ first rises through zero at 1.68 eV, but with an ε₂ of 3.6 that is too damped to count as a plasmon. With such a loss a zero counts only if its width is under a fifth of its energy, and this one's width is 0.45 eV. The lowest zero that is sharp, or has little loss, is the plasmon at 11.82 eV.", "Up to 8 eV, the mean ε₂ of the transitions between bands has a local peak of 11 at 4.2 eV. For light polarised across c, the ε₂ of the transitions between bands is already over 1 at 0.3 eV, the lowest energy that is looked at, so no onset is given. A clear window, in which it stays under 1 just above the plasmon, is looked for only where the plasmon lies under 5 eV.", "At 633 nm, depending on the polarisation, it reflects 22% across c and 17% along c, a contrast of 5 points.", "Between 0.5 and 5 eV, a small sphere of it in water absorbs with its most prominent peak at 1.55 eV, where its cross-section for each volume is 31 μm² per μm³ and ε is −1.9 + 4.4i for the polarisation that absorbs most. By 5 eV that cross-section has risen further, to 43. The sphere's plasmon needs ε₁ near −3.5 and a small ε₂.", "From 5.19 eV to 6.40 eV, ε₁ is negative for one polarisation and positive for another, and that is the widest of several such stretches. But to count as hyperbolic it has to be larger in size than ε₂ in both, and no such range is 0.05 eV wide. Within that stretch it comes nearest at 5.35 eV, where ε is 1.7 + 8.6i across c and −2.1 + 11i along c."]}, "run_times": {"this_property": ["r²SCAN+rVV10 single point with independent-particle optics (10 atoms, 200 k-points, 223 bands, k·p interpolation between the k-points): 2.5 min on 4 vCPUs (AMD EPYC)."]}}